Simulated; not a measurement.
{"formula": "Cm2Sn2O7", "space_group": "Fd-3m", "property": "band gap", "method": {"name": "HSE06, without phonons or spin–orbit coupling, but for the values that name the coupling", "program": "dft", "known_error": "We have no test on such magnets, and in our tests on four magnetic dioxides of actinides HSE06 missed the measured gap by 0.3 eV on average."}, "notes": ["HSE06's band edges were sought on its k-mesh, at points where the ground state's bands lie at or near their edges, and where its own levels pointed to a narrower gap. So a place that symmetry doesn't fix is usually taken from those bands, and is only rough.", "That is with the moments along c, and is only an estimate, since a magnet's band edges may be other states in the two methods.", "Coordinates of k are in the reciprocal axes of the conventional cell.", "The remaining notes are on the crystal's structure and ground state.", "Nearly all the compounds of Cm from which the hull is built are copies of like elements' compounds, so a missing competing phase is likelier than usual.", "r²SCAN can choose the wrong magnetic order, or give one to a crystal that really has none."], "structure": {"origin_choice": 2, "cell": {"a": 10.583}, "sites": [["Cm", "16c", 0, 0, 0], ["Sn", "16d", 0.5, 0.5, 0.5], ["O", "8a", 0.125, 0.125, 0.125], ["O", "48f", 0.4169, 0.125, 0.125]], "relaxed_in": "r²SCAN", "starting_structure": "a guess, made by putting other elements into another crystal's structure, with its cell estimated from like compounds, by learned potentials and a fit to DFT's volumes"}, "values": {"band_gap_eV": 3.54, "gap_type": "indirect", "valence_top_at": "near k = (0.59, 0.59, 0)", "conduction_bottom_at": "Γ", "least_direct_gap_eV": 3.74, "least_direct_gap_at": "Γ", "band_gap_with_spin_orbit_eV": 3.17}, "ground_state": {"method": "r²SCAN", "program": "dft", "energy_above_hull_meV_per_atom": 0, "band_gap_eV": 2.3, "band_gap_with_spin_orbit_eV": 1.93, "magnetic_order": "antiferromagnetic"}, "notes_on_the_results": {"notes": ["The gap with spin–orbit coupling is HSE06's, less the 0.37 eV that the coupling takes from the gap in r²SCAN on this structure."]}, "run_times": {"this_property": ["HSE06 single point with band energies (22 atoms, 3×3×3 k-mesh, bands at 5 k-points, spin-polarised): 3.9 min on 16 vCPUs (Intel Xeon)."]}}